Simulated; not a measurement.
{"formula": "SrGa2S4", "space_group": "Cccm", "property": "spin–orbit splittings at the band edges", "method": {"name": "r²SCAN with spin–orbit coupling", "program": "dft", "known_error": "In our tests on 11 semiconductors with no atom heavier than tellurium, r²SCAN's split-off energies were typically 5% under the measured ones (in Carrier and Wei, arXiv:cond-mat/0403409), while its gaps are usually too narrow, and its spin splittings have had only one test against measurement (Sakano et al., arXiv:1205.3005)."}, "notes": ["The bands, and so the gap, were made self-consistent with spin–orbit coupling, with no atom moved.", "The crystal has an inversion, which with time reversal keeps every level twofold, so no band's spins are split.", "Coordinates of k are in the reciprocal axes of the conventional cell.", "The remaining notes are on the crystal's structure and ground state.", "A real form can lie above another if it is made at high pressure or temperature. DFT can also misrank two forms, as r²SCAN puts rutile above anatase, and hcp Co above bcc.", "The gap in r²SCAN is typically 20 to 30% too narrow, by our tests."], "caution": "The crystal's structure or ground state is in some doubt; see the notes after the results.", "values": {"r²SCAN_gap_without_the_coupling_eV": 3.14, "r²SCAN_gap_with_the_coupling_eV": 3.14, "valence_top_at": "near k = (0, 0, 0.46)", "conduction_bottom_at": "zone-boundary point k = (0, 1, 0)", "valence_spin_splitting_meV": 0, "valence_spin_splitting_coefficient_α_eV_Å": 0, "conduction_spin_splitting_meV": 0, "conduction_spin_splitting_coefficient_α_eV_Å": 0}, "measured": ["Measured on SrGa2S4 (orthorhombic, Fddd): band gap 4.4 eV."], "structure": {"cell": {"a": 6.022, "b": 10.508, "c": 10.566}, "sites": [["Sr", "4a", 0, 0, 0.25], ["Ga", "8l", 0.0012, 0.2631, 0], ["S", "8k", 0.25, 0.25, 0.1636], ["S", "8l", 0.2317, 0.9133, 0]], "relaxed_in": "r²SCAN", "starting_structure": "a calculated one from the Materials Project"}, "ground_state": {"method": "r²SCAN", "program": "dft", "energy_above_hull_meV_per_atom": 14, "magnetic_order": "none"}, "notes_on_the_results": {"notes": ["Without the coupling, neither edge is a threefold level that lies clear of the other bands, so no split-off energy is given.", "The remaining notes are on the crystal's structure and ground state.", "The crystal lies 14 meV per atom above another structure of this formula, one from the Materials Project in space group Fddd."]}, "run_times": {"this_property": ["r²SCAN+SOC single point with band energies (14 atoms, 32 k-points, with a search for the band edges over many further k-points): 3.5 min on 16 vCPUs (AMD EPYC)."]}}